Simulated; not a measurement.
{"formula": "Tl2PtI4Br2", "space_group": "C2/m", "property": "band gap", "method": {"name": "HSE06, without phonons or spin–orbit coupling, but for the values that name the coupling", "program": "dft", "known_error": "In our tests on nine compounds of Pd, Pt or Ir without moments, none an oxide, fluoride or chloride, HSE06 missed the measured gap by 0.3 eV on average, either way."}, "notes": ["The change that spin–orbit coupling makes to the gap is from HSE06 made self-consistent with it.", "In our tests on five halides of Tl or Pb, HSE06's gap with the coupling was 0.4 to 1.0 eV narrower than the measured one.", "Coordinates of k are in the reciprocal axes of the conventional cell."], "structure": {"cell": {"a": 12.564, "b": 7.727, "c": 7.955, "beta": 128.16}, "sites": [["Tl", "4i", 0.2494, 0, 0.7154], ["Pt", "2a", 0, 0, 0], ["I", "8j", 0.0309, 0.2434, 0.7937], ["Br", "4i", 0.2483, 0, 0.2939]], "relaxed_in": "r²SCAN+rVV10", "starting_structure": "a calculated one from the Alexandria database"}, "values": {"band_gap_eV": 1.25, "gap_type": "indirect", "valence_top_at": "Γ", "conduction_bottom_at": "zone-boundary point k = (1, 0, 0)", "least_direct_gap_eV": 1.32, "least_direct_gap_at": "zone-boundary point k = (1, 0, 0)", "band_gap_with_spin_orbit_eV": 1.23, "least_direct_gap_with_spin_orbit_eV": 1.28}, "ground_state": {"method": "r²SCAN+rVV10", "program": "dft", "energy_above_hull_meV_per_atom": 6, "band_gap_eV": 0.67, "band_gap_with_spin_orbit_eV": 0.66, "magnetic_order": "none"}, "notes_on_the_results": {"notes": ["The coupling changes the ground state's gap by at most a third, and on average narrows its direct gaps by under a third of the least one, so the bands are taken not to be inverted by it."]}, "run_times": {"this_property": ["HSE06 single point with band energies, 3 runs (9 atoms): from 12 s (16 k-points, bands at 4 k-points) to 19 s (60 k-points, bands at 5 k-points) on 16 vCPUs (AMD EPYC), summing to 46 s.", "HSE06+SOC single point with band energies (9 atoms, 36 k-points, bands at 2 k-points): 2.7 min on 32 vCPUs (Intel Xeon).", "Together these used 1.7 vCPU-hours."]}}